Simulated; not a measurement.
{"formula": "Y2FeRuO7", "space_group": "Imma", "property": "a calculation that gave no result", "of": {"calculation": "magnetocrystalline anisotropy", "settings": {"functional": "r2SCAN", "self-consistent": false}}, "method": {"name": "magnetocrystalline anisotropy, for the crystal as relaxed in r²SCAN+U (U = 2.5 eV on Fe)", "program": "dft"}, "notes": ["The remaining notes are on the crystal's structure and ground state.", "r²SCAN+U can choose the wrong magnetic order, or give one to a crystal that really has none."], "caution": "The crystal's structure or ground state is in some doubt; see the notes after the results.", "structure": {"cell": {"a": 7.118, "b": 7.208, "c": 10.143}, "sites": [["Y", "4a", 0, 0, 0], ["Y", "4c", 0.25, 0.25, 0.25], ["Fe", "4d", 0.25, 0.25, 0.75], ["Ru", "4b", 0, 0, 0.5], ["O", "4e", 0, 0.25, 0.1264], ["O", "4e", 0, 0.25, 0.4199], ["O", "4e", 0, 0.25, 0.84], ["O", "16j", 0.2019, 0.0368, 0.625]], "relaxed_in": "r²SCAN+U (U = 2.5 eV on Fe)", "starting_structure": "a guess, made by putting other elements into another crystal's structure, and relaxing or resizing it with learned potentials"}, "ground_state": {"method": "r²SCAN+U", "program": "dft", "energy_above_hull_meV_per_atom": 0, "magnetic_order": "ferrimagnetic"}, "notes_on_the_results": {"notes": ["The anisotropy is not settled, since the spins' response to spin–orbit coupling comes out unstable. An unstable response may be the method's fault, or the calculated collinear order may be no minimum.", "The remaining notes are on the crystal's structure and ground state.", "The crystal comes out as a metal with its U, which suits insulators: a U favours moments, and an order of charges or orbitals that would open a gap can be missed.", "The ground state leaves out spin–orbit coupling, which is strong on Ru, and can change or remove the moments, and with them the order and any gap."]}, "run_times": {"this_calculation": ["r²SCAN single point with force-theorem magnetic anisotropy, stopped by an error, 3 runs (22 atoms, 180 k-points, spin-polarised): 67 s to 3.4 min each on 16 vCPUs (AMD EPYC), summing to 5.9 min."]}}